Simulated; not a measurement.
{"formula": "TaFeAs", "space_group": "Pnma", "property": "relaxed structure and formation energy", "method": {"name": "r²SCAN", "program": "dft", "known_error": "On magnetic metals in our tests, it missed measured formation enthalpies by 0.08 eV per atom and volumes by 2% on average. Its competing phases and elements may have used any of our builds. Put on one zero, their energies agreed within 0.13 meV per atom in nine of ten, but about one magnetic run in fifty ended in another state."}, "notes": ["A learned potential took the relaxation's first steps, and DFT finished it. No distortion of lower symmetry was looked for, except any that an order of spins or orbitals brings, so the crystal may be unstable against one.", "The values with spin–orbit coupling rest on a further run, with no atom moved and the spins started along c. All the others leave it out.", "The hull is built from a list of measured and predicted phases of these elements, in the same method. Most of those were relaxed by a learned potential and then loosely by DFT, which in a few left the potential's cell as it was.", "In our tests the cohesive energies of 22 transition metals missed by 0.4 eV per atom on average, and a compound carries its elements' errors in proportion.", "The states at the Fermi level are averaged over about 0.1 eV.", "The formation energy is relative to bcc Ta, ferromagnetic bcc Fe and black As (not its usual form).", "A real form can lie above another if it is made at high pressure or temperature. DFT can also misrank two forms, as r²SCAN puts rutile above anatase, and hcp Co above bcc.", "r²SCAN puts the magnetic metals Cr, Fe and Co too low in energy beside many of their compounds, so one that has been made can seem unstable, most of all where that element is among its competing phases. In our tests, the formation energies of CoSb, Co₂P, Zr₂Co, HfCo₂, FeGe, FeSi and Cr₃Si lay about 0.1 to 0.2 eV per atom above measured ones, but those of Pt's alloys with Cr or Fe (CrPt₃, FePt, FePt₃ and Fe₃Pt) lay about as far below.", "r²SCAN can give a metal moments that are too large, or that the real one lacks, and can choose the wrong order."], "caution": "Some of these results are doubtful; see the notes after them.", "values": {"formation_energy_eV_per_atom": -0.264, "energy_above_hull_meV_per_atom": 160, "cohesive_energy_eV_per_atom": 5.43, "band_gap_eV": 0.0, "states_at_fermi_level_per_eV_per_atom": 0.54, "unenhanced_sommerfeld_coefficient_mJ_per_K2_per_mol_of_atoms": 1.28, "density_g_per_cm3": 12.39, "volume_Å3_per_atom": 13.93, "magnetic_order": "antiferromagnetic", "kind_of_order_is_decided_in_this_method": true, "net_moment_μB_per_formula_unit": 0.0, "formation_energy_with_spin_orbit_eV_per_atom": -0.262, "band_gap_with_spin_orbit_eV": 0.0, "states_at_fermi_level_with_spin_orbit_per_eV_per_atom": 0.56, "dimensions_of_bonding": 3, "is_polar": false, "nearest_neighbours_Å": {"Fe–As": 2.34, "Ta–As": 2.66}, "neighbours": {"Ta": "5 As (3 at 2.66 and 2 at 2.68 Å), 6 Fe at 2.82 to 2.93 Å and 4 Ta (2 at 3.15 and 2 at 3.31 Å) [1 more As at 3.53 Å]", "Fe": "4 As (2 at 2.34, 1 at 2.37 and 1 at 2.39 Å), 2 Fe at 2.78 Å and 6 Ta at 2.82 to 2.93 Å [FeAs₄ tetrahedron, angles 100 to 118°]", "As": "4 Fe (2 at 2.34, 1 at 2.37 and 1 at 2.39 Å) and 5 Ta (3 at 2.66 and 2 at 2.68 Å)"}, "lowest_mixture_of_other_formulas": [{"formula": "TaAs", "space_group": "I4_1md", "share_of_atoms": 0.667, "formation_energy_eV_per_atom": -0.636, "structure_is_from": "the Materials Project"}, {"formula": "Fe", "share_of_atoms": 0.333}], "energy_above_that_mixture_meV_per_atom": 160}, "structure": {"cell": {"a": 6.289, "b": 3.715, "c": 7.152}, "sites": [["Ta", "4c", 0.0214, 0.25, 0.1772], ["Fe", "4c", 0.1464, 0.25, 0.565], ["As", "4c", 0.2746, 0.25, 0.8789]], "relaxed_in": "r²SCAN", "before_relaxation": {"source": "a calculated one from the Materials Project", "space_group": "Pnma", "cell": {"a": 6.263, "b": 3.726, "c": 7.043}, "sites": [["Ta", "4c", 0.0196, 0.25, 0.1793], ["Fe", "4c", 0.1409, 0.25, 0.5637], ["As", "4c", 0.2743, 0.25, 0.8806]]}}, "notes_on_the_results": {"notes": ["Through its 5 As, Ta shares edges with 6 Ta and 6 Fe, and corners with 8 Ta (Ta–As–Ta 136 to 138°) and 8 Fe. Through its 4 As, Fe shares edges with 6 Ta and 2 Fe, and corners with 8 Ta and 8 Fe (Fe–As–Fe 105 to 127°).", "Another structure of this formula, one from Alexandria in space group F-43m, lies 107 meV per atom below the crystal. That structure has a formation energy of −0.371 eV per atom and 15.1 Å³ per atom, and is listed with 3 atoms in its primitive cell. On its own mesh of k-points, that structure's gap is 1.3 eV in r²SCAN.", "The relaxed crystal is itself among the listed phases, one from the Materials Project, and the Materials Project or the COD lists a sample in its space group.", "In its magnetic order, a distortion shifts atoms by up to 0.01 Å, which is averaged out in the structure that is given."]}, "run_times": {"relaxation_and_ground_state": ["r²SCAN single point, 9 runs (12 atoms): from 12 s (280 k-points, light settings) to 26 s (512 k-points) on 4 vCPUs, summing to 2.3 min.", "r²SCAN single point, 34 runs: from 9 s (12 atoms, 256 k-points, spin-polarised, light settings) to 68 s (24 atoms, 160 k-points, spin-polarised, light settings) on 16 vCPUs (AMD EPYC), summing to 16 min.", "r²SCAN relaxation, 2 runs (12 atoms, 224 k-points): 21 s (6 steps) and 3.4 min (spin-polarised, 14 steps) on 4 vCPUs (AMD EPYC).", "r²SCAN relaxation, 5 runs (spin-polarised): from 36 s (12 atoms, 224 k-points, 11 steps) to 71 s (12 atoms, 224 k-points, 13 steps) on 16 vCPUs (AMD EPYC), summing to 4.5 min.", "r²SCAN single point (12 atoms, 280 k-points, spin-polarised, light settings): 3.9 min on 16 vCPUs (AMD EPYC).", "r²SCAN single point with band energies (24 atoms, 256 k-points, bands at 216 k-points, spin-polarised): 2.2 min on 16 vCPUs (AMD EPYC).", "r²SCAN single point with density of states (24 atoms, 64 k-points, 512-point k-mesh for the density of states, spin-polarised): 59 s on 16 vCPUs (AMD EPYC).", "r²SCAN+SOC single point with density of states (24 atoms, 64 k-points, 512-point k-mesh for the density of states): 24 min on 16 vCPUs (AMD EPYC).", "Together these used 14 vCPU-hours."]}}